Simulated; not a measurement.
{"formula": "La3AgZn2", "space_group": "P4/mmm", "property": "surface energy and work function", "of": {"face": "(1 0 0)", "terminations": ["3 La, with AgZn2 at 1.89 Å beneath it as cut", "AgZn2, with 3 La at 1.90 Å beneath it as cut"]}, "method": {"name": "r²SCAN on a slab", "program": "dft", "known_error": "In our r²SCAN tests on four faces of Fe and Ni, work functions were 0.25 to 1.0 eV too low, and Fe's mean surface energy matched measurement; other magnets' are untested."}, "notes": ["The slab was started in the crystal's magnetic order, and no other was tried at the face.", "The surface stress is rough: in our test on one face of a metal, it went from 0.8 to 1.9 N/m with the mesh and the thickness.", "The cut breaks 18.8 La–Zn (3.23 to 3.25 Å), 9.4 La–Ag (3.32 Å), 7.1 La–La (3.79 Å) and 2.4 Ag–Ag (3.79 Å) bonds per nm², for the two new faces together.", "The slab's two sides differ, so its energy and stress are their means, and any pair of numbers is in the order of the terminations.", "The slab is bare and stoichiometric. A learned potential (PET-OMat) chose its cut and starting positions, from which r²SCAN relaxed it, with its middle held. A reconstruction may have been missed, and no other thickness was tried."], "caution": "The crystal's structure or ground state is in some doubt; see the notes after the results.", "structure": {"cell": {"a": 3.789, "c": 11.225}, "sites": [["La", "1a", 0, 0, 0], ["La", "2g", 0, 0, 0.3249], ["Ag", "1d", 0.5, 0.5, 0.5], ["Zn", "2h", 0.5, 0.5, 0.1611]], "relaxed_in": "r²SCAN", "starting_structure": "a calculated one from the Alexandria database", "slab": {"atoms": 18, "thickness_A": 11.4, "surface_cell": {"a": 3.79, "b": 11.23, "gamma": 90.0}}}, "values": {"mean_surface_energy_J_per_m2": 1.09, "work_function_eV": [2.96, 4.03], "mean_tensile_surface_stress_averaged_over_directions_N_per_m": 0.5, "outer_atoms_move_out_from_slab_middle_A": [{"La": -0.17}, {"Ag": -0.12, "Zn": -0.1}]}, "ground_state": {"method": "r²SCAN", "program": "dft", "energy_above_hull_meV_per_atom": 0, "magnetic_order": "ferromagnetic", "kind_of_order_is_decided_in_this_method": false}, "notes_on_the_results": {"notes": ["Another cut of this face gives 1.13 J/m².", "The remaining notes are on the crystal's structure and ground state.", "The magnetic order is undecided, since the lowest states are too close to rank with confidence. DFT often gives a metal weak moments that the real one lacks, so this one's may not be real."]}, "run_times": {"this_property": ["The learned potential PET-OMat, first guess at the structure, which DFT may not use (6 atoms): 8 s on 4 vCPUs (Intel Xeon).", "The learned potential PET-OMat, screening and relaxations of candidate slabs, 3 runs (at most 96 atoms): from 18 s (1 face) to 2.5 min (14 faces) on 16 vCPUs, summing to 3.8 min.", "r²SCAN relaxation in a fixed cell, 5 runs (spin-polarised, cell with vacuum): from 27 s (6 atoms, 100 k-points, 4 steps) to 8.9 min (36 atoms, 20 k-points, 5 steps) on 16 vCPUs, summing to 21 min.", "r²SCAN single point, 9 runs (spin-polarised): from 23 s (6 atoms, 1,350 k-points) to 3.8 min (18 atoms, 75 k-points, cell with vacuum) on 16 vCPUs, summing to 17 min.", "r²SCAN single point (6 atoms, 225 k-points, spin-polarised, cell with vacuum): 91 s on 4 vCPUs (Intel Xeon).", "Together these used 11 vCPU-hours.", "These runs were for 5 cuts of its faces together."]}}